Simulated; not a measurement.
{"property": "core-level binding energies and their shifts (XPS)", "surface": "bare CoSi₂(111), ending in a Si–Co–Si trilayer", "species": "CH3 (methyl radical), adsorbed whole. Its C is bonded to 1 Si of the surface.", "structure_from": "r²SCAN+rVV10 in our DFT code relaxed it, after a search with a learned potential. It's the lowest structure found in which the adsorbate stays whole, and its reactions, which may lead lower, weren't searched for. In that functional it lies at -2.39 eV from the clean slab and the free adsorbate.", "series": ["Core levels after adsorption of CHx on bare CoSi₂(111), ending in a Si–Co–Si trilayer, changing the number of H", "Core levels after adsorption of the radicals CH3, NH2, OH and F on bare CoSi₂(111), ending in a Si–Co–Si trilayer, changing the element", "Core levels after adsorption of CH3 on bare silicides and aluminides, changing the compound"], "slab": "The slab was cut from the bulk crystal, with 3 Si–Co–Si trilayers. The lowest is held at the bulk's places. Here its cell has 54 Si, 27 Co, C and 3 H in all, on 1.10 nm², which makes 0.91 of the added species per nm².", "definition": "A binding energy is the energy that takes one electron out of that atom's core shell, with the other electrons relaxed and the nuclei held, as in the main line of an X-ray photoelectron spectrum (XPS). It counts from the Fermi level. For a shift from a gas, the clean face's work function is added. A shift is this line less the other, so that a positive one is a higher binding energy. Its initial-state part is the change in the depth of the shell's Kohn–Sham level without a hole, and its final-state part is the rest, which is negative where the hole is better screened. Satellites, multiplets and vibrations are left out.", "method": "Plane-wave PAW DFT in VASP 6.6.1, in r²SCAN, RPBE and PBEsol, all on that one structure, with a cutoff of 450 eV, real-space projectors, Gaussian smearing of 0.15 eV, a shifted 3×3 mesh, and the Coulomb kernel cut off across the vacuum. The PAW files are Si_GW, Co, C and H. Each energy is the difference of two self-consistent total energies, with and without the hole (ΔSCF). The hole is spherical and has no spin, and the rest of the core is frozen. The runs have no spin. The electron goes to the Fermi level. Our own classical correction, for a charge and its mirror image with the calculated dipole, takes out the repulsion of the hole's periodic images. Charges are Bader's, from critic2, and count the hole's own. They're only a rough guide to a shift, since a hole makes its atom's basin swell, and the border between two atoms of one element moves easily. So a species' gain of Bader electrons overstates what the hole draws from the slab, most of all where its atom is bonded to the surface. A bond here is a distance within about 0.4 Å of the sum of two covalent radii.", "scale": "The calculation gives only differences, so each functional is made to match one measured line of each element, which no shift depends on: C 1s at 290.84 eV in CH4 gas (as given by Wang and Chong, 2025); Si 2p3/2 at 107.1 eV in SiH4 gas (our estimate from the 107.3 eV that Ozaki et al., 2016 give for Si 2p, which we take for the doublet's centre); Co 2p3/2 at 778.06 eV from the Fermi level in CoTe₂ (as given by Shelke et al., 2025).", "known_errors": "Our lab check was on faces of metals, clean and with atoms or small molecules. r²SCAN missed 19 measured shifts of the substrate's own top atoms by 0.07 eV on average, or 20% of their mean size (RPBE by 0.06 eV and PBEsol by 0.06 eV), and by 0.1 at most, and had the right sign in 15 of the 15 of 0.2 eV or more. It missed 34 binding energies by 0.20 eV on average, or 0.05% (RPBE by 0.26 eV and PBEsol by 0.27 eV), and by 0.7 at most. In a change of those from one species or surface to another it missed by 0.29 eV, or 23% of the changes' mean size. That met our own marks. It had no case like this one, with such a species on this sort of substrate, so these values' errors may be larger. The scale of Co is set in a metallic crystal, and carries over to other materials less well. On such scales r²SCAN's binding energies of gases were off from measurements by -0.1 to +0.1 eV for Sn, -1.2 to -0.3 eV for Ti, -1.1 to -0.3 eV for Cr, +0.3 to +0.4 eV for Fe and +0.2 to +0.9 eV for Co (at most 0.3%), and no other element was tested. A distance between such a line and another element's has that error too, and shifts between like compounds should be surer. On the molecules by which we chose the PAW files, r²SCAN's shifts differed on average from those of all-electron PySCF, whose whole core relaxes, by 0.05 eV for C (1%; 10 molecules; 0.03 eV in the final-state part alone), 0.18 eV for Si (7%; 6 molecules; 0.11 eV in the final-state part alone) and 0.04 eV for Co (5%; 2 molecules; 0.17 eV in the final-state part alone). In tests on Al, Cu or Ru, a line moved by 0.02 eV on average and 0.07 at most with the holes twice as far apart, at the same coverage (6 holes, in PBEsol); by 0.01 eV on average and 0.02 at most with a finer k-mesh (6 holes, in PBEsol); by 0.04 eV on average and 0.14 at most with a cutoff of 600 eV and exact projectors (6 holes, in r²SCAN). At the top of a tall species the holes' distance moved one by 0.11 eV. No thicker slab of a metal was tested. No shift of a surface species from a free molecule was checked against measurements, and such a one also has the error of the face's vacuum level. The lines are for this coverage, and include the field of the species in the other cells. In three PBEsol tests outside metals, a quarter of the coverage moved a line by 0.14 to 0.37 eV, or 14 to 27% of the species' change to the vacuum level. A line also depends on its structure: bonds 0.02 Å shorter moved one molecule's Hf 4f by 0.22 eV.", "substrate": {"about": "Its own lines are of a hole in a supercell of 81 atoms of the bulk crystal, at the slab's calculated lattice. The scales' crystals have lattices of their own, so even a pure metal's line can differ a little from the one that sets its scale.", "binding_energy_eV": {"Co 2p3/2": {"r²SCAN": 778.54, "RPBE": 778.61, "PBEsol": 778.59}, "Si 2p3/2": {"r²SCAN": 99.39, "RPBE": 99.5, "PBEsol": 99.58}}, "clean_face's_work_function_eV": {"r²SCAN": 5.29, "RPBE": 5.06, "PBEsol": 5.2}, "work_function_with_the_species_in_r²SCAN_eV": 5.02}, "lines": [{"line": "C 1s", "atom": "C1", "which_is": "C in CH3, bonded to 3 H, and to Si of the surface", "atoms_like_it_with_itself": 1, "bond_lengths_ang": {"H": [1.09, 1.09, 1.09], "surface Si": [1.89]}, "height_over_the_clean_face's_outermost_heavy_atom_ang": 1.9, "binding_energy_eV": {"r²SCAN": 283.17, "RPBE": 283.27, "PBEsol": 283.29}, "shifts": [{"from": "free CH4's C bonded to 4 H", "eV": {"r²SCAN": -2.38, "RPBE": -2.51, "PBEsol": -2.35}, "initial-state_part_in_r²SCAN_eV": 1.04, "final-state_part_in_r²SCAN_eV": -3.42}], "in_r²SCAN": {"bader_charge_without_and_with_the_hole_e": [-0.72, -1.4], "species'_gain_of_bader_electrons_with_the_hole": 0.38, "correction_for_the_hole's_images_already_included_eV": -0.04}}, {"line": "Si 2p3/2", "atom": "Si2", "which_is": "surface Si bonded to 3 Co and 3 Si, and to C of the species", "atoms_like_it_with_itself": 1, "bond_lengths_ang": {"Co": [2.32, 2.32, 2.32], "Si": [2.58, 2.58, 2.59], "species C": [1.89]}, "height_over_the_clean_face's_outermost_heavy_atom_ang": 0.0, "binding_energy_eV": {"r²SCAN": 98.95, "RPBE": 99.07, "PBEsol": 99.17}, "shifts": [{"from": "the substrate's own line", "eV": {"r²SCAN": -0.44, "RPBE": -0.43, "PBEsol": -0.41}, "initial-state_part_in_r²SCAN_eV": -0.45, "final-state_part_in_r²SCAN_eV": 0.01}], "in_r²SCAN": {"bader_charge_without_and_with_the_hole_e": [1.08, 0.02], "correction_for_the_hole's_images_already_included_eV": 0.0}}], "agreement_of_the_functionals": {"shifts_whose_sign_they_agree_on": 2, "shifts_whose_sign_they_disagree_on": 0, "their_mean_span": "0.09 eV, or 7% of the shifts' mean size"}, "clean_face's_top_atoms'_binding_energies_in_r²SCAN_eV": ["Si bonded to 3 Co and 3 Si, 0.0 Å deep: 98.54", "Si bonded to 4 Co and 3 Si, 1.4 Å deep: 99.23", "Si bonded to 4 Co, 2.9 Å deep: 99.33"], "structure": {"about": "In Å, with z along the outward normal. The atoms with lines are numbered, and the rest of the species and the slab's nearest atoms follow.", "cell_ang": [[11.259, 0.0, 0.0], [-5.629, 9.75, 0.0], [0.0, 0.0, 20.0]], "atoms": ["C1 0.00 0.00 0.00", "Si2 0.00 0.00 -1.89", "H 0.00 1.03 0.37", "H 0.89 -0.51 0.37", "H -0.89 -0.52 0.36", "Co 0.01 -2.20 -2.64", "Co -1.90 1.10 -2.65", "Co 1.91 1.10 -2.64", "Si 0.01 2.17 -3.30", "Si -1.87 -1.09 -3.30", "Si 1.89 -1.08 -3.29"]}, "run_times": ["the ground state of a slab in VASP, in PBEsol and then RPBE and then r²SCAN (85 atoms): 1,238 s on 16 vCPUs (AMD EPYC).", "a core hole of a slab in VASP, in PBEsol and then RPBE and then r²SCAN, 2 runs (85 atoms): 1,243 to 1,522 s each on 16 vCPUs (AMD EPYC)."]}